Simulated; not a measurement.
{"formula": "KNa2ScBr6", "space_group": "R3", "property": "band gap", "method": {"name": "HSE06, without phonons or spin–orbit coupling, but for the values that name the coupling", "program": "dft"}, "notes": ["The change that spin–orbit coupling makes to the gap is from HSE06 made self-consistent with it.", "Coordinates of k are in the reciprocal axes of the conventional cell."], "structure": {"cell": {"a": 7.304, "c": 19.949}, "sites": [["K", "3a", 0, 0, 0], ["Na", "3a", 0, 0, 0.1911], ["Na", "3a", 0, 0, 0.7066], ["Sc", "3a", 0, 0, 0.5154], ["Br", "9b", 0.0327, 0.3583, 0.1087], ["Br", "9b", 0.0657, 0.702, 0.2645]], "relaxed_in": "r²SCAN+rVV10", "starting_structure": "a calculated one from the Alexandria database"}, "values": {"band_gap_eV": 4.82, "gap_type": "direct", "valence_top_at": "Γ", "conduction_bottom_at": "Γ", "least_direct_gap_eV": 4.82, "band_gap_with_spin_orbit_eV": 4.67, "least_direct_gap_with_spin_orbit_eV": 4.67}, "ground_state": {"method": "r²SCAN+rVV10", "program": "dft", "energy_above_hull_meV_per_atom": 35, "band_gap_eV": 3.81, "magnetic_order": "none"}, "notes_on_the_results": {"notes": ["The conduction bands are as low at the zone-boundary point k = (0.5, 0, 0.5), to within 0.01 eV."], "on_the_method": {"known_error": "In our tests on ten ionic halides to which it gave 4 to 6 eV, HSE06 was 1.1 to 2.6 eV narrower than the measured band gap."}}, "run_times": {"this_property": ["HSE06 single point with band energies (10 atoms, 16 k-points, bands at 4 k-points): 21 s on 16 vCPUs (Intel Xeon).", "r²SCAN+SOC single point with band energies (10 atoms, 25 k-points, with a search for the band edges over many further k-points): 8 s on 16 vCPUs (Intel Xeon).", "HSE06+SOC single point with band energies (10 atoms, 16 k-points, bands at 2 k-points): 3.2 min on 16 vCPUs (Intel Xeon).", "r²SCAN single point, 2 runs (10 atoms): 8 s (50 k-points) and 29 s (5×5×5 k-mesh) on 4 vCPUs (Intel Xeon).", "r²SCAN single point with band energies, 3 runs (10 atoms, 50 k-points): from 17 s (bands at 15 k-points) to 40 s (bands at 35 k-points) on 4 vCPUs (Intel Xeon), summing to 93 s.", "Together these used 68 vCPU-minutes."]}}